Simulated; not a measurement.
{"formula": "Y2(CN2)3", "space_group": "C2/m", "property": "spin–orbit splittings at the band edges", "method": {"name": "r²SCAN with spin–orbit coupling", "program": "dft", "known_error": "In our tests on 11 semiconductors with no atom heavier than tellurium, r²SCAN's split-off energies were typically 5% under the measured ones (in Carrier and Wei, arXiv:cond-mat/0403409), while its gaps are usually too narrow, and its spin splittings have had only one test against measurement (Sakano et al., arXiv:1205.3005)."}, "notes": ["The bands, and so the gap, were made self-consistent with spin–orbit coupling, with no atom moved.", "The crystal has an inversion, which with time reversal keeps every level twofold, so no band's spins are split.", "Coordinates of k are in the reciprocal axes of the conventional cell.", "The remaining notes are on the crystal's structure and ground state.", "The gap in r²SCAN is typically 20 to 30% too narrow, by our tests."], "values": {"r²SCAN_gap_without_the_coupling_eV": 2.78, "r²SCAN_gap_with_the_coupling_eV": 2.78, "valence_top_at": "zone-boundary point k = (1, 0, 0)", "conduction_bottom_at": "near k = (1, 0.44, 0)", "valence_spin_splitting_meV": 0, "valence_spin_splitting_coefficient_α_eV_Å": 0, "conduction_spin_splitting_meV": 0, "conduction_spin_splitting_coefficient_α_eV_Å": 0}, "structure": {"cell": {"a": 14.299, "b": 3.779, "c": 5.219, "beta": 95.94}, "sites": [["Y", "4i", 0.1342, 0, 0.5704], ["C", "2a", 0, 0, 0], ["C", "4i", 0.3284, 0, 0.9057], ["N", "4i", 0.0119, 0, 0.2354], ["N", "4i", 0.31, 0, 0.6682], ["N", "4i", 0.3434, 0, 0.1376]], "relaxed_in": "r²SCAN", "starting_structure": "a calculated one from the Materials Cloud three-dimensional crystals database, as copied in the data set Massive Atomic Diversity"}, "ground_state": {"method": "r²SCAN", "program": "dft", "energy_above_hull_meV_per_atom": 0, "magnetic_order": "none"}, "notes_on_the_results": {"notes": ["Without the coupling, neither edge is a threefold level that lies clear of the other bands, so no split-off energy is given."]}, "run_times": {"this_property": ["r²SCAN+SOC single point with band energies (11 atoms, 72 k-points, with a search for the band edges): 36 s on 16 vCPUs (AMD EPYC)."]}}